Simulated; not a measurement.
{"formula": "CdP2", "space_group": "P4_32_12", "property": "the electronic and static permittivities, Born charges and optical vibrations at Γ", "method": {"name": "the dielectric response, starting from the crystal as relaxed in RPBE", "program": "our DFT code", "run_in": "RPBE", "as_run": ["Our DFT code calculated the response to a field and the vibrations at Γ by perturbation theory in RPBE, for the relaxed crystal."], "by_quantity": ["birefringence: RPBE, of the electrons alone, at long wavelengths; in size", "refractive index: RPBE, of the electrons alone, at long wavelengths"], "in_general": "Perturbation theory gives the electronic permittivity and, except in most magnets, the Born charges. Where it can't take the ground state's functional, another stands in. Harmonic vibrations give the ions' part. Against measurements, r²SCAN's electronic permittivity was typically 5% off (HSE06's 2%), at worst 31% high or 66% low, and the top frequency 3%. Across 120 crystals, r²SCAN's static permittivity was typically 4% off below 20, and 21% above. Our DFT code gives the electrons' response and force constants. A repeat uses VASP. Our own scripts take slopes where runs give only forces or Berry phases, impose symmetry and sum rules, find the modes, and apply Gonze and Lee's formulas."}, "notes": ["Our DFT code calculated the response to a field and the vibrations at Γ by perturbation theory in RPBE, for the relaxed crystal."], "values": {"electronic_permittivity": 9.62, "static_permittivity": 12.0, "refractive_index": 3.102, "birefringence": 0.101, "lowest_optical_vibration_at_Γ_in_cm⁻¹": 39, "highest_vibration_at_Γ_without_the_longitudinal_shift_in_cm⁻¹": 442, "highest_vibration_at_Γ_with_the_longitudinal_shift_in_cm⁻¹": 443}, "structure": {"cell": {"a": 5.429, "c": 20.174}, "sites": [["Cd", "8b", 0.1285, 0.3467, 0.2012], ["P", "8b", 0.0188, 0.0261, 0.626], ["P", "8b", 0.1922, 0.7125, 0.4343]], "relaxed_in": "RPBE", "starting_structure": "a calculated one from the Materials Project"}, "notes_on_the_results": {"notes": ["Electronic permittivity ε∞, with the ions held: 9.83 in the plane of a and b and 9.21 along c, with a mean of 9.62. Well below the gap and above the vibrations, the mean gives a refractive index of 3.102, and the birefringence is 0.101, with the lower index for a field along c.", "Born charges in e, as means over directions: Cd +1.98 (principal values +1.51, +1.99 and +2.43), P1 −1.06 (principal values −1.53, −1.34 and −0.32), P2 −0.91 (principal values −1.42, −1.25 and −0.06).", "Static permittivity, with the ions free and the cell held: 12.2 in the plane of a and b and 11.8 along c, with a mean of 12.0. Of the 2.41 that the ions add to the mean, 0.82 comes from the vibration at 165 cm⁻¹ (kinetic energy 65% P and 35% Cd), 0.69 from that at 181 cm⁻¹ (63% P and 37% Cd) and 0.28 from that at 112 cm⁻¹ (81% P and 19% Cd). The polar vibrations' mean frequency, weighted by what each adds and taken over inverse squares, is 157 cm⁻¹. That leaves out those under 75 cm⁻¹, which together add only 0.06.", "Optical vibrations at Γ, without the longitudinal shift, run from 39 to 442 cm⁻¹, and number 69. The lowest one's kinetic energy is 71% Cd and 29% P, and the highest one's 100% P. With the field that a long polar wave brings, the highest frequency in any direction is 443 cm⁻¹."]}, "run_times": {"this_calculation": ["Our DFT code, RPBE DFPT Γ-point phonons, permittivity and Born charges with their ground state (24 atoms, 32 k-points, 576-point k-mesh for the field's response in a reduced basis): 12 min on 16 vCPUs (Intel Xeon)."]}}